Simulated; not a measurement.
{"material": "amorphous Si₈₄Sr₁₆ oxynitride with 57% N", "family": "silicate glasses and oxynitrides", "design": {"base": "Si", "second": "Sr", "second_percent": 16, "third": null, "third_percent": 0, "fourth": null, "fourth_percent": 0, "nitrogen": 57}, "nominal_atomic_percent": {"N": 33.56, "O": 25.32, "Si": 34.54, "Sr": 6.58}, "method": "One cell of this glass, which learned potentials quenched from the melt and DFT then relaxed. One cell's values scatter about the glass's. Springs kept the hot anions from pairing. So fast a quench leaves more disorder than a real glass has, and the composition may really crystallise or unmix. VASP then calculated the cells in r²SCAN+rVV10 at one k-point, without spin. A cell counts as relaxed if no force is over 0.15 eV/Å. A learned potential proposes how the ions follow a strain or a field, and directions in which it slides are pinned. That can leave one cell's modulus a fifth too high. The moduli are Voigt's averages, an upper bound. Neighbours are counted within 1.32 times the cation's usual distance to its three nearest anions, and their means are over the cations. The mean bond length averages each kind of bond's median. The formation energy is from the elements' crystals and molecules, whose runs had their own cutoff and k-meshes, with no correction. The electrons' responses are plain r²SCAN's. The spectrum is of independent electrons on a finer mesh, with the empty bands raised by HSE06's shift. Tauc's line is fitted where α is 30,000 to 200,000 per cm, and no gap is given where it ends well below the cells' lowest transitions. The index is at 633 nm, from ε∞ in a finite field, with that spectrum's dispersion.", "check_against_measurements": {"summary": "Against measurements on dense films and bulk glasses of oxides and oxynitrides, this method's mean error, and its root-mean-square error in a change, were: density 1% low and 5% (45 cases); Young's modulus 18% low and 21% (29 cases); index 1% high and 3% (34 cases); dielectric constant κ 3% low and 37% (76 cases); Tauc gap 13% low and 23% (31 cases, and 1 with no value). Over amorphous materials of all sorts, they were 1% high and 2% for 50 bond lengths, and 1% high and 13% for 53 coordination numbers. No formation energy or thermal conductivity was compared.", "properties": {"density": {"bar": "met", "least_change_taken_as_resolved": "12%"}, "Young's modulus": {"bar": "missed, with an error in a change of 21% (23% among films), against a bar of 11% and 64% for predicting no change", "least_change_taken_as_resolved": "26%"}, "refractive index": {"bar": "missed, with an error in a change of 4.1% among films, against a bar of 3.5% and 19% for predicting no change", "least_change_taken_as_resolved": "7%"}, "dielectric constant κ": {"bar": "missed, with an error in a change of 37% (45% among films), against a bar of 15% and 90% for predicting no change", "least_change_taken_as_resolved": "57%"}, "Tauc gap": {"bar": "missed, with an error in a change of 23%, against a bar of 9% and 39% for predicting no change", "least_change_taken_as_resolved": "26%"}, "mean bond length": {"bar": "missed, with an error in a change of 2.7% among films, against a bar of 2% and 22% for predicting no change", "least_change_taken_as_resolved": "4%"}, "mean coordination number": {"bar": "missed, with an error in a change of 13% (15% among films), against a bar of 10% and 69% for predicting no change", "least_change_taken_as_resolved": "17%"}}}, "atoms_in_the_cell": {"N": 34, "O": 26, "Si": 35, "Sr": 7}, "density_g_per_cm3": 3.28, "youngs_modulus_gpa": 158.801, "mean_coordination": 4.452, "mean_bond_length_angstrom": 1.931, "formation_energy_ev_per_atom": -1.932, "bulk_modulus_gpa": 107.998, "shear_modulus_gpa": 63.271, "failures": [], "structure_from_the_learned_potential": {"cubic_cell_side_angstrom": 10.821, "positions_angstrom": {"N": [[5.465, 3.479, 8.324], [9.285, 7.539, 7.599], [6.22, 1.782, 4.289], [7.807, 0.129, 10.704], [8.0, 1.978, 8.07], [8.976, 2.896, 3.948], [5.871, 4.731, 4.251], [4.758, 7.441, 10.309], [9.579, 9.077, 5.052], [0.415, 7.306, 1.103], [6.694, 9.507, 9.03], [2.984, 8.568, 1.431], [8.968, 0.257, 2.879], [8.878, 8.38, 2.318], [3.935, 6.752, 4.911], [7.17, 8.647, 6.306], [2.382, 8.54, 6.537], [0.369, 9.718, 2.02], [9.538, 8.811, 10.178], [0.671, 2.773, 5.906], [6.028, 0.213, 6.72], [4.827, 8.254, 7.437], [8.457, 5.606, 3.228], [10.124, 1.393, 0.945], [0.602, 1.395, 3.597], [10.516, 3.412, 9.738], [6.734, 7.25, 3.816], [3.612, 3.834, 10.509], [3.204, 9.667, 9.389], [4.938, 5.975, 1.968], [8.341, 4.748, 8.255], [5.259, 9.786, 0.688], [8.831, 10.309, 7.715], [4.56, 2.662, 5.877]], "O": [[4.156, 5.749, 8.571], [3.443, 1.412, 7.962], [5.954, 5.089, 10.474], [7.445, 1.915, 1.988], [3.652, 2.073, 1.806], [1.357, 3.188, 1.037], [3.11, 5.02, 3.479], [10.211, 6.123, 9.632], [6.64, 6.675, 8.33], [7.097, 3.631, 6.2], [2.503, 1.29, 10.387], [0.178, 4.888, 7.562], [1.052, 7.934, 8.854], [3.692, 0.472, 4.879], [1.537, 7.356, 3.61], [7.201, 6.912, 0.943], [4.881, 9.035, 4.936], [0.086, 4.263, 3.689], [7.944, 6.017, 5.911], [2.698, 3.831, 7.409], [9.633, 4.026, 1.362], [5.129, 0.886, 9.763], [8.385, 0.897, 5.437], [7.1, 9.789, 3.834], [1.576, 5.451, 5.578], [1.077, 10.412, 7.839]], "Si": [[9.424, 4.222, 2.939], [9.959, 4.678, 8.86], [7.243, 5.748, 4.472], [5.084, 1.007, 5.498], [2.007, 9.135, 8.132], [5.09, 7.101, 8.653], [10.664, 2.697, 4.433], [7.762, 0.767, 6.97], [10.116, 8.552, 1.076], [7.225, 3.419, 7.835], [4.647, 5.817, 3.562], [8.471, 0.927, 1.221], [6.125, 10.527, 10.339], [5.954, 3.283, 5.139], [5.657, 6.457, 0.584], [7.817, 7.074, 2.418], [4.048, 2.863, 7.476], [6.451, 8.636, 4.766], [10.267, 7.655, 9.072], [3.557, 0.559, 9.37], [8.834, 8.963, 6.589], [6.092, 9.419, 7.431], [7.945, 1.512, 3.883], [10.704, 0.518, 2.37], [1.482, 8.248, 2.015], [4.755, 4.479, 9.506], [2.821, 2.608, 0.496], [2.421, 6.202, 4.404], [3.893, 8.114, 5.996], [8.755, 9.527, 3.614], [8.353, 9.862, 9.415], [3.961, 8.885, 0.082], [7.99, 6.292, 7.564], [10.617, 3.006, 0.507], [1.296, 4.157, 6.631]], "Sr": [[4.283, 10.419, 2.688], [10.579, 1.471, 8.252], [5.656, 3.446, 1.548], [1.95, 5.912, 10.537], [10.329, 6.658, 5.094], [2.733, 2.674, 3.929], [1.26, 10.485, 5.447]]}}, "structure_relaxed_by_dft": {"cubic_cell_side_angstrom": 10.8, "positions_angstrom": {"N": [[5.45, 3.47, 8.304], [9.267, 7.524, 7.591], [6.201, 1.771, 4.281], [7.792, 0.132, 10.684], [7.998, 1.98, 8.066], [8.958, 2.892, 3.93], [5.857, 4.72, 4.236], [4.76, 7.44, 10.288], [9.57, 9.054, 5.046], [0.412, 7.287, 1.102], [6.678, 9.495, 9.015], [2.987, 8.54, 1.443], [8.961, 0.26, 2.877], [8.859, 8.375, 2.304], [3.933, 6.734, 4.898], [7.153, 8.631, 6.294], [2.366, 8.51, 6.516], [0.378, 9.697, 2.014], [9.53, 8.802, 10.153], [0.661, 2.766, 5.907], [6.018, 0.224, 6.716], [4.808, 8.242, 7.423], [8.44, 5.596, 3.207], [10.111, 1.388, 0.936], [0.606, 1.398, 3.593], [10.539, 3.413, 9.713], [6.73, 7.241, 3.806], [3.591, 3.824, 10.476], [3.195, 9.644, 9.368], [4.933, 5.952, 1.953], [8.327, 4.736, 8.241], [5.231, 9.796, 0.687], [8.808, 10.292, 7.699], [4.535, 2.663, 5.864]], "O": [[4.135, 5.744, 8.555], [3.423, 1.396, 7.934], [5.941, 5.074, 10.447], [7.424, 1.901, 1.989], [3.657, 2.063, 1.797], [1.361, 3.178, 1.058], [3.097, 5.009, 3.456], [10.181, 6.111, 9.635], [6.617, 6.652, 8.296], [7.081, 3.614, 6.19], [2.48, 1.285, 10.36], [0.171, 4.907, 7.544], [1.062, 7.896, 8.841], [3.667, 0.47, 4.884], [1.53, 7.342, 3.607], [7.198, 6.909, 0.922], [4.873, 9.024, 4.934], [0.093, 4.266, 3.686], [7.935, 6.003, 5.895], [2.676, 3.82, 7.423], [9.62, 4.019, 1.349], [5.111, 0.897, 9.739], [8.375, 0.903, 5.427], [7.094, 9.777, 3.822], [1.583, 5.434, 5.573], [1.065, 10.377, 7.824]], "Si": [[9.41, 4.218, 2.926], [9.939, 4.672, 8.85], [7.232, 5.733, 4.457], [5.065, 1.007, 5.497], [2.005, 9.102, 8.113], [5.076, 7.092, 8.634], [10.638, 2.693, 4.431], [7.751, 0.776, 6.961], [10.098, 8.537, 1.068], [7.21, 3.414, 7.827], [4.639, 5.806, 3.547], [8.463, 0.921, 1.22], [6.111, 10.519, 10.317], [5.935, 3.276, 5.127], [5.653, 6.447, 0.575], [7.805, 7.066, 2.404], [4.029, 2.854, 7.463], [6.441, 8.625, 4.756], [10.25, 7.638, 9.062], [3.539, 0.548, 9.344], [8.815, 8.946, 6.581], [6.073, 9.407, 7.415], [7.924, 1.508, 3.87], [10.694, 0.518, 2.364], [1.479, 8.222, 2.017], [4.739, 4.472, 9.478], [2.815, 2.598, 0.493], [2.418, 6.186, 4.395], [3.883, 8.096, 5.981], [8.752, 9.506, 3.608], [8.335, 9.849, 9.393], [3.947, 8.872, 0.086], [7.98, 6.279, 7.548], [10.607, 2.995, 0.505], [1.287, 4.152, 6.628]], "Sr": [[4.29, 10.393, 2.708], [10.584, 1.466, 8.239], [5.649, 3.433, 1.531], [1.917, 5.87, 10.511], [10.311, 6.633, 5.098], [2.728, 2.662, 3.911], [1.241, 10.456, 5.43]]}}, "run_times": ["melt and quench on the learned potential PET-MAD-S 1.6 (with VASP's single points, to correct its pressure), 6 runs (100 to 102 atoms): 5,305 to 8,154 s each on 4 vCPUs (AMD EPYC).", "r²SCAN+rVV10 relaxation in VASP, 6 runs (100 to 102 atoms): 399 to 1,129 s each on 16 vCPUs (AMD EPYC).", "r²SCAN response to a field in VASP, 4 runs (100 to 102 atoms): 742 to 1,281 s each on 16 vCPUs (AMD EPYC, Intel Xeon).", "r²SCAN+rVV10 force constants in VASP, 4 runs (100 to 102 atoms): 512 to 642 s each on 16 vCPUs (AMD EPYC, Intel Xeon).", "r²SCAN+rVV10 elastic constants in VASP, 6 runs (100 to 102 atoms): 845 to 1,107 s each on 16 vCPUs (AMD EPYC, Intel Xeon).", "HSE06 levels in VASP, 4 runs (100 to 102 atoms): 105 to 164 s each on 16 vCPUs (AMD EPYC, Intel Xeon).", "r²SCAN optical spectrum in VASP, 4 runs (100 to 102 atoms): 465 to 1,091 s each on 16 vCPUs (AMD EPYC, Intel Xeon)."]}